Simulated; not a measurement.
{"formula": "Au2F5", "space_group": "C2/c", "property": "Mössbauer parameters", "of": {"nucleus": "197Au"}, "method": {"name": "r²SCAN", "program": "dft", "known_error": "Those of linear gold(I) were 11 to 38% too small, and those of square-planar gold(III) up to 1.9 mm/s off, most of all where the measured one is near zero. These runs use the DFT code's usual PAW data, as the ground state did."}, "notes": ["The hyperfine field rests on the calculated magnetic order, leaves out its orbital and dipolar parts, which can be as large, and isn't given as a value. It has hardly been tested at this nucleus, and may be several times off.", "Spin–orbit coupling is left out, which can move the gradients at and beside Au. In our tests it moved some heavy elements' by next to nothing, and Bi's in Bi₂Se₃ by over half.", "The gradients are those of the magnetic state, whose order, uneven filling of the orbitals or slight distortion can give a site a gradient or an asymmetry that the structure's symmetry forbids.", "The line was fitted to shifts from −1.47 to +2.45 mm/s, so one outside that range may be further off.", "The remaining notes are on the crystal's structure and ground state.", "The ground state's band edges weren't searched for again with spin–orbit coupling, so its gap with that may be too wide. The ground state's two gaps alone don't show whether spin–orbit coupling has inverted the bands.", "r²SCAN can choose the wrong magnetic order, or give one to a crystal that really has none."], "caution": "The crystal's structure or ground state is in some doubt; see the notes after the results.", "structure": {"cell": {"a": 12.997, "b": 4.54, "c": 8.016, "beta": 111.67}, "sites": [["Au", "8f", 0.1539, 0.2287, 0.2928], ["F", "4e", 0, 0.3837, 0.25], ["F", "8f", 0.1258, 0.0952, 0.9288], ["F", "8f", 0.1878, 0.4217, 0.6637]], "relaxed_in": "r²SCAN", "starting_structure": "a calculated one from the Alexandria database"}, "values": {"sites": {"Au": {"isomer_shift_mm_per_s": null, "quadrupole_splitting_mm_per_s": -1.99, "Vzz_1e21_V_per_m2": -17.2, "asymmetry": 0.74, "Vzz_axis": "at 82° to its shortest bond (to F)", "contact_hyperfine_field_T": null}}}, "ground_state": {"method": "r²SCAN", "program": "dft", "energy_above_hull_meV_per_atom": 80, "magnetic_order": "antiferromagnetic"}, "notes_on_the_results": {"notes": ["The parameters are for atoms at rest. Velocities are for the γ ray of 77.3 keV. The splitting has the sign of eQVzz, for the ground level's tabulated quadrupole moment Q of +547 mb (Stone, IAEA, INDC(NDS)-0833, 2021).", "At Au the isomer shift comes out as −2.90 mm/s.", "At Au the calculation gives a contact hyperfine field of size 4.8 T.", "By Löwdin's projections in the DFT code, Au's d orbitals hold 9.02 electrons, and dxy + dx²−y² − (dxz + dyz)/2 − dz² is −0.71, with z along the axis of Vzz. These counts move charge from anions to cations, so they compare only between sites with like neighbours, and to about 0.03 electron. A positive imbalance makes Vzz more positive, but uneven p orbitals, which aren't counted, often outweigh it.", "The isomer shift is against a source in Pt, from the density at the nucleus by a straight line that is fitted to the measured shifts of 12 sites. It misses those by nearly a fifth of their range, so the shift isn't given as a value.", "The remaining notes are on the crystal's structure and ground state.", "The crystal's relaxation moved far from the starting structure.", "Another structure of this formula, one built by analogy with a form of Ag₂F₅, in space group P-1, lies 59 meV per atom below the crystal.", "In r²SCAN, a gap as narrow as this crystal's is often half the real one, or less."]}, "run_times": {"this_property": ["r²SCAN single point with electric field gradients (28 atoms, 240 k-points, spin-polarised): 1.8 min on 16 vCPUs (Intel Xeon).", "r²SCAN single point (28 atoms, 240 k-points, spin-polarised): 2.2 min on 16 vCPUs (Intel Xeon).", "Together these used 64 vCPU-minutes."]}}